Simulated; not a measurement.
{"formula": "Pt2RhAl", "space_group": "Cmmm", "property": "plasma frequency and Fermi velocity", "method": {"name": "r²SCAN", "program": "The DFT code and BoltzTraP2 26.3.1", "known_error": "In our tests on 28 metals, its plasma frequencies missed the measured ones by 13% in the median and were mostly too high, most of all in the magnets Fe and FeSn, at 1.7 and 2.6 times the measured."}, "notes": ["BoltzTraP2 interpolated the bands from 553 irreducible k-points. The sums over the Fermi surface are at 300 K, without spin–orbit coupling. The plasma frequency is Drude's, unscreened. All electrons are taken to have one mean free path λ, which isn't calculated. Correlations that make electrons heavier are left out."], "structure": {"cell": {"a": 5.457, "b": 7.519, "c": 2.805}, "sites": [["Pt", "4e", 0.25, 0.25, 0], ["Rh", "2c", 0.5, 0, 0.5], ["Al", "2d", 0, 0, 0.5]], "relaxed_in": "r²SCAN", "starting_structure": "a calculated one from the Alexandria database"}, "values": {"plasma_frequency_eV": 6.09, "rms_fermi_velocity_1e5_m_per_s": 5.6, "resistivity_times_mean_free_path_1e-16_ohm_m2": 7.82, "lowest_plasma_frequency_eV": 5.25, "highest_plasma_frequency_eV": 7.13, "resistivity_times_mean_free_path_along_best_axis_1e-16_ohm_m2": 5.82, "resistivity_times_mean_free_path_along_worst_axis_1e-16_ohm_m2": 9.88}, "ground_state": {"method": "r²SCAN", "program": "dft", "energy_above_hull_meV_per_atom": 74, "magnetic_order": "none"}, "notes_on_the_results": {"notes": ["The plasma frequency is 7.13 eV along c, 5.74 along b and 5.25 along a, with a root mean square of 6.09. On their own k-mesh, these sums have 0.65 states per eV and atom at the Fermi level.", "The resistivity times λ is 5.82 × 10⁻¹⁶ Ω m² along c, 9.05 along b and 9.88 along a, with a harmonic mean of 7.82.", "The remaining notes are on the crystal's structure and ground state.", "Another structure of this formula, one from Alexandria in space group Fmmm, lies 65 meV per atom below the crystal."]}, "run_times": {"this_property": ["r²SCAN single point with band energies, 3 runs (4 atoms, 792 k-points): from 6 s (bands at 217 k-points) to 8 s (bands at 553 k-points) on 4 vCPUs (AMD EPYC), summing to 21 s.", "BoltzTraP2, band interpolation and Boltzmann transport, 2 runs (4 atoms, 6 bands): 8 s (217 irreducible k-points) and 8 s (553 irreducible k-points) on 4 vCPUs (AMD EPYC).", "Together these used 2.5 vCPU-minutes."]}}